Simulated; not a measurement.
{"reaction": "Ca(OAc)2 → Ca(OAc) + OAc", "what": "Loss of OAc from bis(acetato)calcium as a radical, in the gas", "ligands": {"OAc": "acetato"}, "about": "Each species is calculated as one uncharged molecule in vacuum, in its lowest form found, whatever its form in a real solid, liquid or vapour. Molecules are chosen to fill series, and some have never been made.", "series": ["Loss of OAc from M(OAc)2 as a radical, in the gas", "Loss of X from CaX2 as a radical, in the gas"], "method": {"program": "The DFT code, in Gaussian basis sets, with all electrons and scalar relativity (X2C).", "structures": "Shapes, conformers and spins were searched with the learned potential OrbMol-v2. The lowest few of each spin were then relaxed in PBE0-D3(BJ), which also gave the harmonic vibrations. That used x2c-TZVPPall on C and H, and the energies' basis on other atoms.", "energies": "Single points on those structures, each with a search for lower electronic states, in x2c-TZVPPall (quadruple zeta from K on) with added diffuse functions, and with no counterpoise correction. Open shells are unrestricted, and so is a singlet where that lowers it. Each species has the spin that is lowest in ωB97M-V, which is the main method. ωB97M(2) is a double hybrid.", "CCSD(T)": "On restricted Hartree–Fock orbitals, in x2c-TZVPPall, plus MP2's change on going to x2c-QZVPPall with added diffuse functions. Hf to Hg instead have cc-pwCVTZ-PP and cc-pwCVQZ-PP, with core potentials. The valence is correlated, with any shells just under it, and the rest is frozen. It isn't extrapolated to a complete basis. Where CCSD(T)'s reference wasn't Hartree–Fock's lowest determinant, both runs of MP2 kept that reference, by maximum overlap. ", "thermal_terms": "An ideal gas at 1 bar, of rigid rotors with PBE0-D3(BJ)'s unscaled harmonic vibrations. The entropy of modes under about 100 cm⁻¹ is damped by Grimme's formula. Only one conformer counts, so entropies and free energies of floppy molecules are rough. All the methods share these terms, and the spin–orbit shift.", "charges_and_bond_orders": "Intrinsic charges and spin populations come from the DFT code's own form of intrinsic atomic orbitals, and bond orders are Wiberg–Mayer indices in similar orbitals.", "spin_orbit_coupling": "Only degenerate radicals' first-order lowering is counted, from their PBE0 orbitals, or for a free atom from the DFT code's built-in PBE atom."}, "check_against_measurements": "This reaction counts as unchecked, as the check had too few cases like it. On 36 measured main-group bond enthalpies (nearly all to H, halogens or alkyls, and none of them to Ga or In), ωB97M-V is off by a mean of 10 kJ/mol (3.1%), and passes the marks that were set beforehand.", "check_of_the_search": "Of 139 random reactions that were searched again, with 2.5 times the effort and other random starts, 0 of 263 species and 2 of 32 saddles came out over 4 kJ/mol lower. The largest fall in a barrier was 41 kJ/mol (13%). The reaction enthalpies moved by a mean of 0.1 kJ/mol (0.04%). That leaves out 1 whose repeat hadn't ended.", "doubts": ["Some of these results are doubtful; see the notes after them."], "products_less_reactants": {"enthalpy_at_298_K_kJ_per_mol": {"ωB97M-V": 562.9, "PBE0-D3(BJ)": 527.9, "r²SCAN-D4": 518.6, "ωB97M(2)": 542.5, "CCSD(T)": 555.8}, "agreement": "The 5 values agree on its sign. They span 44 kJ/mol, or 8% of ωB97M-V's.", "its_parts_kJ_per_mol": {"ωB97M-V electronic energy": 572.6, "spin–orbit shift": 0.0, "PBE0-D3(BJ) zero-point energy": -9.3, "heating to 298 K": -0.4}, "PBE0-D3(BJ)_entropy_at_298_K_J_per_mol_K": 178, "ωB97M-V_Gibbs_energy_at_1_bar_kJ_per_mol": {"298 K": 510, "500 K": 471, "700 K": 433}, "D3(BJ)_dispersion's_part_of_PBE0's_value_kJ_per_mol": 5.0}, "the_broken_bond_in_PBE0-D3(BJ)": {"ligand": "OAc", "binds": "by 2 of its 2 possible donor atoms", "distances_Å": {"Ca–O": [2.265, 2.267]}, "sum_of_those_bonds'_orders": 0.32, "ligand's_intrinsic_charge_e": -0.9, "ligand's_Bader_charge_e": -0.83, "electronic_energy_to_part_the_unrelaxed_fragments_kJ_per_mol": 556, "their_relaxation_afterwards_kJ_per_mol": {"the rest": -1, "the ligand": -18}}, "ceilings_on_the_rate": {"method": "A rough ceiling, as no path was searched: the equilibrium constant, times the rate at which the two products would rejoin if every collision of hard spheres 5 Å across did so, and at most kT/h. A barrier to rejoining, a change of spin or the need to line up makes the real rate lower, perhaps by powers of ten. It's the forward rate alone, in the high-pressure limit, so a small molecule at a reactor's pressure can be far slower, and a surface far faster. The rates aren't checked against measurements, and an error of 10 kJ/mol changes one 8-fold at 300 °C. The methods share their entropies, whose error can be tenfold too, and isn't in the spread.", "200 °C": {"log10_of_the_rate_per_s": {"ωB97M-V": -42.8, "PBE0-D3(BJ)": -38.9, "r²SCAN-D4": -37.9, "ωB97M(2)": -40.5, "CCSD(T)": -42.0}, "spread_across_methods_in_powers_of_ten": 4.9, "in_ωB97M-V": {"set_by": "the products' parting", "ΔH_kJ_per_mol": 561, "log10_of_the_prefactor_of_exp(−ΔH/RT)_per_s": 19.1}}, "300 °C": {"log10_of_the_rate_per_s": {"ωB97M-V": -31.9, "PBE0-D3(BJ)": -28.7, "r²SCAN-D4": -27.9, "ωB97M(2)": -30.0, "CCSD(T)": -31.2}, "spread_across_methods_in_powers_of_ten": 4.0, "in_ωB97M-V": {"set_by": "the products' parting", "ΔH_kJ_per_mol": 560, "log10_of_the_prefactor_of_exp(−ΔH/RT)_per_s": 19.1}}, "400 °C": {"log10_of_the_rate_per_s": {"ωB97M-V": -24.3, "PBE0-D3(BJ)": -21.5, "r²SCAN-D4": -20.8, "ωB97M(2)": -22.7, "CCSD(T)": -23.7}, "spread_across_methods_in_powers_of_ten": 3.4, "in_ωB97M-V": {"set_by": "the products' parting", "ΔH_kJ_per_mol": 558, "log10_of_the_prefactor_of_exp(−ΔH/RT)_per_s": 19.1}}}, "species": [{"species": "Ca(OAc)2", "name": "bis(acetato)calcium", "formula": "C4H6CaO4", "spin": "singlet", "starts_relaxed": {"by the learned potential": 32, "by DFT, until clearly higher": 1}, "in_PBE0-D3(BJ)": {"bonds_to_the_centre": [{"ligand": "OAc", "count": 2, "binds": "by 2 of its 2 possible donor atoms", "distances_Å": {"Ca–O": [2.265, 2.267]}, "sum_of_those_bonds'_orders": 0.32, "ligand's_intrinsic_charge_e": -0.9}], "angles_degrees": {"O–Ca–O": [58, 139, 140]}, "centre's_charge_e": {"intrinsic": 1.81, "Bader": 1.66}, "dipole_moment_D": 0.09, "highest_filled_level_eV": -8.15, "orbital_gap_eV": 7.44, "zero_point_energy_kJ_per_mol": 267.6, "entropy_at_298_K_J_per_mol_K": 434, "strongest_harmonic_infrared_bands_[cm⁻¹,km/mol]": [[402, 227], [695, 184], [1461, 204], [1498, 522], [1583, 781]], "atoms_Å": "Ca 0.000 0.000 0.000; O -2.147 -0.455 -0.559; C -2.126 0.483 -1.410; C -3.365 0.779 -2.202; O -1.091 1.191 -1.590; H -3.978 1.477 -1.627; H -3.945 -0.129 -2.355; H -3.112 1.250 -3.149; O 1.966 -1.084 0.308; C 2.122 -0.489 1.415; C 3.334 -0.787 2.245; O 1.264 0.336 1.849; H 3.077 -1.579 2.952; H 3.627 0.089 2.819; H 4.151 -1.141 1.619"}}, {"species": "Ca(OAc)", "name": "(acetato)calcium", "formula": "C2H3CaO2", "spin": "doublet", "⟨S²⟩_in_ωB97M-V": 0.75, "starts_relaxed": {"by the learned potential": 24, "by DFT, until clearly higher": 3}, "in_PBE0-D3(BJ)": {"bonds_to_the_centre": [{"ligand": "OAc", "count": 1, "binds": "by 2 of its 2 possible donor atoms", "distances_Å": {"Ca–O": [2.236, 2.236]}, "sum_of_those_bonds'_orders": 0.33, "ligand's_intrinsic_charge_e": -0.94}], "angles_degrees": {"O–Ca–O": [59]}, "centre's_charge_e": {"intrinsic": 0.95, "Bader": 0.84}, "centre's_intrinsic_spin_population": 0.94, "dipole_moment_D": 0.61, "highest_filled_level_eV": -3.82, "orbital_gap_eV": 2.3, "zero_point_energy_kJ_per_mol": 133.3, "entropy_at_298_K_J_per_mol_K": 327, "strongest_harmonic_infrared_bands_[cm⁻¹,km/mol]": [[341, 57], [702, 78], [1462, 87], [1506, 328], [1572, 137]], "atoms_Å": "Ca 0.000 0.000 0.000; O -0.840 1.287 1.624; C -0.299 2.306 1.100; C -0.495 3.653 1.723; O 0.388 2.201 0.040; H -0.693 3.557 2.788; H -1.364 4.121 1.254; H 0.369 4.287 1.537"}}, {"species": "OAc", "name": "the neutral radical of the acetato ligand", "formula": "C2H3O2", "smiles": "CC([O])=O", "spin": "doublet", "⟨S²⟩_in_ωB97M-V": 0.757}], "notes_on_the_results": {"doubts": ["The DFT code warned of OAc in CCSD(T) (other roots, reference not lowest), so that method's value is less sure."]}, "run_times": ["search over shapes, conformers and spins, with the learned potential OrbMol-v2, 3 runs (7 to 15 atoms): 19 to 54 s each on 4 vCPUs (AMD EPYC, Intel Xeon).", "PBE0-D3(BJ) relaxations and vibrations, in the DFT code (15 atoms): 177 s on 8 vCPUs (AMD EPYC).", "single points in four functionals, with PBE0's charges and bond orders, in the DFT code (15 atoms): 85 s on 8 vCPUs (AMD EPYC).", "PBE0-D3(BJ) relaxations and vibrations, in the DFT code, 2 runs (7 to 8 atoms): 73 to 321 s each on 4 vCPUs (AMD EPYC).", "single points in four functionals, with PBE0's charges and bond orders, in the DFT code, 2 runs (7 to 8 atoms): 21 to 152 s each on 4 vCPUs (AMD EPYC).", "CCSD(T) in a triple-zeta basis, and MP2 in a quadruple-zeta one, in the DFT code (15 atoms): 315 s on 16 vCPUs (AMD EPYC).", "CCSD(T) in a triple-zeta basis, and MP2 in a quadruple-zeta one, in the DFT code, 3 runs (7 to 8 atoms): 58 to 151 s each on 8 vCPUs (AMD EPYC, Intel Xeon).", "PBE0-D3(BJ) single points of the two unrelaxed fragments, in the DFT code (8 atoms): 14 s on 4 vCPUs (AMD EPYC)."]}